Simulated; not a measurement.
{"formula": "SrCuInS3", "space_group": "P2_1/m", "property": "electronic permittivity and Born charges", "method": {"name": "HSE06 perturbation theory, with the ions held, on the structure from r²SCAN", "program": "dft", "known_error": "In our tests of HSE06 on 19 crystals without moments, the electronic permittivity was typically 2% from the measured one, and at worst 35% too low."}, "notes": ["The indices and the reflectance, at normal incidence, hold well below the gap and above the vibrations, and the polarisability is by Clausius and Mossotti's relation. A single permittivity is a mean over directions, and the single index and the reflectance follow from the mean electronic permittivity. The principal indices are listed lowest first, and the birefringence is their spread.", "Tensors have x along a and y in the plane of a and b, and a Born tensor is that of the atom at its site's listed position, with a row for each direction of the field. An element's sites are numbered in the structure's order.", "The structure's stability wasn't tested in HSE06.", "The remaining notes are on the crystal's structure and ground state.", "r²SCAN puts Cu's and Ag's filled d levels too high, so such a compound's gap is typically 0.6 to 1.1 eV too narrow, and can close."], "caution": "Some of these results are doubtful; see the notes after them.", "values": {"electronic_permittivity": 5.93, "refractive_index": 2.44, "principal_refractive_indices": [2.276, 2.478, 2.543], "birefringence": 0.267, "reflectance_below_the_gap": 0.175, "electronic_polarisability_Å3_per_formula_unit": 19.4, "electronic_permittivity_tensor": [[5.55, 0, 0.58], [0, 6.14, 0], [0.58, 0, 6.1]], "born_charges_e": [{"site": "Sr", "mean": 2.78, "tensor": [[2.93, 0, -0.58], [0, 2.58, 0], [-0.58, 0, 2.82]]}, {"site": "Cu", "mean": 0.63, "tensor": [[0.46, 0, 0.21], [0, 0.91, 0], [0.19, 0, 0.53]]}, {"site": "In", "mean": 3.56, "tensor": [[3.12, 0, 0.95], [0, 4.17, 0], [0.85, 0, 3.4]]}, {"site": "S1", "mean": -2.46, "tensor": [[-2.48, 0, -0.26], [0, -2.76, 0], [-0.2, 0, -2.15]]}, {"site": "S2", "mean": -2.46, "tensor": [[-2.7, 0, -0.11], [0, -2.74, 0], [-0.24, 0, -1.95]]}, {"site": "S3", "mean": -2.05, "tensor": [[-1.33, 0, -0.21], [0, -2.16, 0], [-0.03, 0, -2.67]]}]}, "structure": {"cell": {"a": 8.117, "b": 3.914, "c": 8.478, "beta": 104.28}, "sites": [["Sr", "2e", 0.1881, 0.25, 0.2435], ["Cu", "2e", 0.0696, 0.25, 0.5795], ["In", "2e", 0.667, 0.25, 0.1561], ["S", "2e", 0.1117, 0.25, 0.8631], ["S", "2e", 0.56, 0.25, 0.8422], ["S", "2e", 0.7754, 0.25, 0.4702]], "relaxed_in": "r²SCAN", "starting_structure": "a calculated one from the Open Quantum Materials Database"}, "ground_state": {"method": "r²SCAN", "program": "dft", "energy_above_hull_meV_per_atom": 48, "magnetic_order": "none"}, "notes_on_the_results": {"notes": ["Where the gap without exact exchange is narrow or closed, as it is here, HSE06's electronic permittivity can be far off."]}, "run_times": {"this_property": ["HSE06 single point (12 atoms, 36 k-points): 21 s on 16 vCPUs (Intel Xeon).", "HSE06 DFPT permittivity and Born charges with their ground state (12 atoms, 36 k-points, 240-point k-mesh for the field's response in a reduced basis, 360-point k-mesh for the sum of the electric susceptibility, 12-point k-mesh for the exact exchange in that response): 62 min on 32 vCPUs (Intel Xeon).", "Together these used 33 vCPU-hours."]}}